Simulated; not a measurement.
{"formula": "Sr2Ge3O8", "space_group": "C2/m", "property": "point defect", "of": {"defect": "O vacancy", "site": ["O", "8j", 0.0904, 0.218, 0.8828]}, "method": {"name": "HSE06 supercell at one k-point, with the atoms held where r²SCAN left them after a search in PBEsol, and corrected for its size", "program": "VASP 6.6.1, with our DFT code for the band gap and the permittivities, and pydefect 0.10.1 for the correction", "known_error": "Seven anion vacancies' levels were 0.5 eV from measured ones on average."}, "notes": ["Charges from +2 to 0 were calculated, in a supercell of 78 atoms whose images lie 9.9 Å apart. There, at one mean-value k-point, away from Γ, VASP relaxed nine defect structures with PBEsol, and then, with r²SCAN, the best at each charge that the defect held. A relaxation stops, often at its first step in the second functional, once it is predicted to gain under 4 meV more in the first or 8 meV in the second, and that gain is counted. One that runs out of steps may have up to 50 meV left. The size correction (after Kumagai and Oba) uses a static permittivity of 8.1 to 15.4 by axis. Of three sites it is on the one that is lowest at a charge of +2, by 0.27 and 0.50 eV in PBEsol. Its other charges were started only there, and on another site its levels may differ.", "The remaining notes are on the crystal's structure and ground state.", "The gap in r²SCAN is typically 20 to 30% too narrow, by our tests."], "caution": "Some of these results are doubtful; see the notes after them.", "values": {"host_band_gap_eV": 4.67, "stable_charges": [2, 0], "further_charges_may_be_stable": true, "transition_levels": [{"charges": "+2/0", "above_valence_band_eV": 2.8, "below_conduction_band_eV": 1.86}]}, "structure": {"cell": {"a": 11.768, "b": 5.973, "c": 4.969, "beta": 109.83}, "sites": [["Sr", "4i", 0.2778, 0, 0.8312], ["Ge", "2a", 0, 0, 0], ["Ge", "4h", 0, 0.2639, 0.5], ["O", "4i", 0.0936, 0, 0.3969], ["O", "4i", 0.3983, 0, 0.5256], ["O", "8j", 0.0904, 0.218, 0.8828]], "relaxed_in": "r²SCAN", "starting_structure": "a calculated one from the Alexandria database"}, "ground_state": {"method": "r²SCAN", "program": "our DFT code", "energy_above_hull_meV_per_atom": 51, "magnetic_order": "none"}, "notes_on_the_results": {"notes": ["VASP then ran HSE06 on three of the defect's structures and on the perfect cell, with the atoms held. Those are the states that were stable in r²SCAN or might become so, and the hybrid hasn't tested any other charge. The valence-band top is the perfect cell's highest level, moved by r²SCAN's step from its k-point to the true top, and the gap of 4.7 eV is HSE06's by our DFT code.", "As the Fermi level rises through the gap, the defect's charge goes from +2 to 0. (+2/0) lies 2.80 eV above the valence-band top and 1.86 eV below the conduction-band bottom. It takes more than one electron at once (negative U), and there the charge +1 lies 0.40 eV higher. No negative state was found to be stable in the gap.", "Counting from the valence-band top, the study from r²SCAN's energies, in the same gap, has (+2/0) at 2.76 eV.", "At a charge of +2, its 2 nearest Ge (at first 1.86 to 1.89 Å away) move about 0.25 Å outwards. At a charge of 0, its 2 nearest Ge (at first 1.86 to 1.89 Å away) move by up to 0.2 Å outwards and 0.1 Å inwards.", "No run was made at a negative charge, since the search stops where PBEsol shows no level of the defect's own for more electrons, so such a state isn't ruled out.", "HSE06 often makes so wide a gap too narrow, by a few tenths of an eV or, in the widest, by over 2 eV, so levels may lie further from one edge or both than is given, and one just inside the true gap may be missed."]}, "run_times": {"this_property": ["Our DFT code, r²SCAN single point (13 atoms, 60 k-points): 10 s on 4 vCPUs (Intel Xeon).", "Our DFT code, HSE06 single point with band energies (13 atoms, 32 k-points, bands at 2 k-points): 39 s on 16 vCPUs (Intel Xeon).", "Our DFT code, r²SCAN single point with band energies (13 atoms, 135 k-points, bands at 4 k-points): 15 s on 4 vCPUs (Intel Xeon).", "Our DFT code, r²SCAN DFPT Γ-point phonons, permittivity and Born charges with their ground state (13 atoms, 60 k-points, further k-points of its own for the field's response): 25 s on 16 vCPUs (AMD EPYC).", "pydefect, finite-size charge corrections, 10 runs: 2 to 3 s each on 4 vCPUs (Intel Xeon), summing to 22 s.", "Its runs, timed or not, include those on the perfect crystal, and the semilocal search for the defect's structures."]}}